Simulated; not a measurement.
{"formula": "Ni6SiSe2", "space_group": "I4mm", "property": "Bader charges", "method": {"name": "r²SCAN, with Bader's analysis of the density", "program": "our DFT code", "known_error": "In our tests on over 100 crystals, our DFT code's and VASP's mean charges of an element differed by 0.01 e in the median, and by about 0.3 e at most, in perchlorates, where our DFT code's match a calculation with all the electrons."}, "notes": ["Sites are numbered by element in the order of the structure's list, and are given only where an element's atoms differ by 0.05 e or more.", "A Bader charge is not an oxidation state: in a salt it's usually smaller, and in an alloy it also counts how the atoms share the space.", "Our own script averages the atoms' charges, and gives any maximum of the density on a bond between two like atoms of a non-metal or metalloid to those atoms.", "Electrons between the atoms, as in an electride, count as an atom's unless the density has a maximum there."], "caution": "The crystal's structure or ground state is in some doubt; see the notes after the results.", "structure": {"cell": {"a": 3.551, "c": 18.23}, "sites": [["Ni", "2a", 0, 0, 0], ["Ni", "2a", 0, 0, 0.299], ["Ni", "4b", 0, 0.5, 0.0915], ["Ni", "4b", 0, 0.5, 0.4082], ["Si", "2a", 0, 0, 0.4984], ["Se", "2a", 0, 0, 0.1733], ["Se", "2a", 0, 0, 0.8175]], "relaxed_in": "r²SCAN", "starting_structure": "a calculated one from the Materials Project"}, "values": {"mean_charges_e": {"Ni": 0.07, "Si": 0.47, "Se": -0.44}, "charges_of_unlike_sites_e": {"Ni1": -0.09, "Ni2": 0.34, "Ni3": 0.08, "Ni4": 0.01, "Se1": -0.4, "Se2": -0.47}, "mean_basin_volumes_Å3": {"Ni": 10.7, "Si": 10.9, "Se": 20.0}}, "ground_state": {"method": "r²SCAN", "program": "our DFT code", "energy_above_hull_meV_per_atom": 52, "magnetic_order": "ferrimagnetic"}, "notes_on_the_results": {"notes": ["The remaining notes are on the crystal's structure and ground state.", "DFT often gives a metal weak moments that the real one lacks, so this one's may not be real."]}, "run_times": {"this_property": ["Our DFT code, r²SCAN single point with Bader charges (18 atoms, 400 k-points, spin-polarised): 11 min on 16 vCPUs (AMD EPYC)."]}}